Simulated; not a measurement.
{"formula": "AgIn5Ga2", "space_group": "Cmcm", "property": "Bader charges", "method": {"name": "r²SCAN, with Bader's analysis of the density", "program": "our DFT code", "known_error": "In our tests on over 100 crystals, our DFT code's and VASP's mean charges of an element differed by 0.01 e in the median, and by about 0.3 e at most, in perchlorates, where our DFT code's match a calculation with all the electrons."}, "notes": ["Sites are numbered by element in the order of the structure's list, and are given only where an element's atoms differ by 0.05 e or more.", "A Bader charge is not an oxidation state: in a salt it's usually smaller, and in an alloy it also counts how the atoms share the space.", "Our own script averages the atoms' charges, and gives any maximum of the density on a bond between two like atoms of a non-metal or metalloid to those atoms.", "Electrons between the atoms, as in an electride, count as an atom's unless the density has a maximum there."], "caution": "The crystal's structure or ground state is in some doubt; see the notes after the results.", "structure": {"cell": {"a": 3.379, "b": 12.688, "c": 17.452}, "sites": [["Ag", "4c", 0, 0.1093, 0.25], ["In", "4c", 0, 0.4265, 0.25], ["In", "8f", 0, 0.0963, 0.0836], ["In", "8f", 0, 0.3777, 0.0669], ["Ga", "8f", 0, 0.2478, 0.6719]], "relaxed_in": "r²SCAN", "starting_structure": "a calculated one from the Alexandria database"}, "values": {"mean_charges_e": {"Ag": -0.33, "In": 0.1, "Ga": -0.1}, "charges_of_unlike_sites_e": {"In1": 0.22, "In2": 0.09, "In3": 0.06}, "mean_basin_volumes_Å3": {"Ag": 20.9, "In": 25.4, "Ga": 19.5}}, "ground_state": {"method": "r²SCAN", "program": "our DFT code", "energy_above_hull_meV_per_atom": 79, "magnetic_order": "none"}, "notes_on_the_results": {"notes": ["The remaining notes are on the crystal's structure and ground state.", "The crystal's relaxation moved far from the starting structure."]}, "run_times": {"this_property": ["Our DFT code, r²SCAN single point with Bader charges (16 atoms, 324 k-points): 24 s on 16 vCPUs (AMD EPYC)."]}}